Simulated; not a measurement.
{"formula": "Ba15SrCa4", "space_group": "P4/mmm", "property": "electric field gradients and quadrupole couplings", "method": {"name": "r²SCAN", "program": "dft", "known_error": "In our tests on 74 crystals, none a known magnet or with a U, 83 quadrupole couplings lay typically 10% from the measured ones, but small ones can be far off, and in four salts with nearly degenerate d orbitals Fe's Mössbauer splittings were mostly 1.6 to 3 times too large."}, "notes": ["The gradients are for atoms at rest. Vzz is the tensor's principal value of largest size. A coupling is the size of eQVzz/h, for the isotope's tabulated quadrupole moment Q (Stone, IAEA, INDC(NDS)-0833, 2021). A site's number counts its element's sites in the structure's order."], "caution": "Some of these results are doubtful; see the notes after them.", "values": {"sites": {"Ba1": {"Vzz_1e21_V_per_m2": -0.85, "asymmetry": 0.0, "Vzz_axis": "along c", "isotope": "137Ba", "quadrupole_coupling_size_MHz": 4.87, "highest_NQR_line_MHz": 2.44}, "Ba2": {"Vzz_1e21_V_per_m2": 5.05, "asymmetry": 0.95, "Vzz_axis": "at right angles to c", "isotope": "137Ba", "quadrupole_coupling_size_MHz": 28.8, "highest_NQR_line_MHz": 16.4}, "Ba3": {"Vzz_1e21_V_per_m2": -0.66, "asymmetry": 0.0, "Vzz_axis": "along c", "isotope": "137Ba", "quadrupole_coupling_size_MHz": 3.78, "highest_NQR_line_MHz": 1.89}, "Ba4": {"Vzz_1e21_V_per_m2": -0.64, "asymmetry": 0.0, "Vzz_axis": "along c", "isotope": "137Ba", "quadrupole_coupling_size_MHz": 3.68, "highest_NQR_line_MHz": 1.84}, "Ba5": {"Vzz_1e21_V_per_m2": -3.23, "asymmetry": 0.98, "isotope": "137Ba", "quadrupole_coupling_size_MHz": 18.4, "highest_NQR_line_MHz": 10.6}, "Ba6": {"Vzz_1e21_V_per_m2": 4.47, "asymmetry": 0.92, "Vzz_axis": "at right angles to c", "isotope": "137Ba", "quadrupole_coupling_size_MHz": 25.5, "highest_NQR_line_MHz": 14.4}, "Sr": {"Vzz_1e21_V_per_m2": 1.66, "asymmetry": 0.0, "isotope": "87Sr", "quadrupole_coupling_size_MHz": 12.3, "highest_NQR_line_MHz": 2.05}, "Ca1": {"Vzz_1e21_V_per_m2": 0.96, "asymmetry": 0.0, "isotope": "43Ca", "quadrupole_coupling_size_MHz": 0.944, "highest_NQR_line_MHz": 0.202}, "Ca2": {"Vzz_1e21_V_per_m2": 1.05, "asymmetry": 0.0, "isotope": "43Ca", "quadrupole_coupling_size_MHz": 1.03, "highest_NQR_line_MHz": 0.221}}}, "structure": {"cell": {"a": 6.942, "c": 25.153}, "sites": [["Ba", "1a", 0, 0, 0], ["Ba", "2e", 0, 0.5, 0.5], ["Ba", "2g", 0, 0, 0.2057], ["Ba", "2g", 0, 0, 0.4037], ["Ba", "4i", 0, 0.5, 0.1051], ["Ba", "4i", 0, 0.5, 0.3052], ["Sr", "1c", 0.5, 0.5, 0], ["Ca", "2h", 0.5, 0.5, 0.2056], ["Ca", "2h", 0.5, 0.5, 0.4033]], "relaxed_in": "r²SCAN", "starting_structure": "a calculated one from the Alexandria database"}, "ground_state": {"method": "r²SCAN", "program": "dft", "energy_above_hull_meV_per_atom": 21, "magnetic_order": "ferrimagnetic", "kind_of_order_is_decided_in_this_method": false}, "notes_on_the_results": {"notes": ["The run for the nuclei lost most of the crystal's weak moments, so its values aren't those of the magnetic state.", "At Ba1, a coarser mesh of k-points changes the gradient by 11%.", "At Ba3, a coarser mesh of k-points changes the gradient by 20%.", "At Ba4, a coarser mesh of k-points changes the gradient by 21%.", "At Sr, Ca1 and Ca2, a coarser mesh of k-points may change the gradient by up to a quarter, or by 0.04 × 10²¹ V/m² where it is small.", "Where the asymmetry is near 1, Vzz's sign and axis say little.", "The remaining notes are on the crystal's structure and ground state.", "The magnetic order is undecided, since the lowest states are too close to rank with confidence. DFT often gives a metal weak moments that the real one lacks, so this one's may not be real."]}, "run_times": {"this_property": ["r²SCAN single point with electric field gradients (20 atoms, 243 k-points, spin-polarised): 5.2 min on 32 vCPUs (AMD EPYC).", "r²SCAN single point with electric field gradients (20 atoms, 72 k-points, spin-polarised): 3.3 min on 16 vCPUs (AMD EPYC).", "Together these used 3.6 vCPU-hours."]}}